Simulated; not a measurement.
{"formula": "FeIn2Te4", "space_group": "I-4", "property": "effective masses", "method": {"name": "r²SCAN+rVV10 without spin–orbit coupling or phonons, as the bare bands' conductivity masses, averaged over each edge's carriers at 300 K", "program": "The DFT code and BoltzTraP2 26.3.1", "known_error": "We have no test on magnets or on bands as narrow as its holes', whose masses depend strongly on the functional, and whose real carriers often hop as small polarons."}, "notes": ["A carrier's mass is the harmonic mean over directions.", "The distance to the next band is the least at one k-point, among the states within 0.1 eV of the edge.", "The masses are averaged over magnetic domains.", "The moments are held in their order, which a real crystal may have lost at 300 K. Another order, even of nearly the same energy, can halve or double a heavy mass.", "The remaining notes are on the crystal's structure and ground state.", "Without a U, the gap in r²SCAN+rVV10 of a compound with moments on an open d shell can be several times too narrow.", "r²SCAN+rVV10 can choose the wrong magnetic order, or give one to a crystal that really has none."], "caution": "Some of these results are doubtful; see the notes after them.", "values": {"electron_mass_mₑ": 1.4, "electron_masses_by_direction_mₑ": {"in the ab plane": 1.6, "along c": 1.1}, "electron_density_of_states_mass_mₑ": 1.3, "effective_density_of_conduction_states_at_300_K_per_cm3": 3.7e+19, "distance_to_the_next_conduction_band_of_its_spin_eV": 0.39, "hole_mass_mₑ": 3.6, "hole_masses_by_direction_mₑ": {"in the ab plane": 2.5, "along c": 21}, "hole_density_of_states_mass_mₑ": 4.6, "effective_density_of_valence_states_at_300_K_per_cm3": 2.5e+20, "distance_to_the_next_valence_band_of_its_spin_eV": 0.45}, "structure": {"cell": {"a": 6.185, "c": 12.226}, "sites": [["Fe", "2a", 0, 0, 0], ["In", "2b", 0, 0, 0.5], ["In", "2c", 0, 0.5, 0.25], ["Te", "8g", 0.2124, 0.2625, 0.8688]], "relaxed_in": "r²SCAN+rVV10", "starting_structure": "a calculated one from the Alexandria database"}, "ground_state": {"method": "r²SCAN+rVV10", "program": "dft", "energy_above_hull_meV_per_atom": 34, "magnetic_order": "antiferromagnetic"}, "notes_on_the_results": {"notes": ["The gap of these bands, 0.44 eV, is well under HSE06's, 1.61, but HSE06 can overstate the gaps of such compounds, so either may be the nearer.", "The real crystal may be a metal, without these band edges.", "The magnetic cell is twice as large as the crystal's primitive cell. That folds the bands, so the next band can be the same one, brought from another wavevector.", "The remaining notes are on the crystal's structure and ground state.", "Another structure of this formula, one built by analogy with a form of MnIn₂Te₄, in space group I-42m, lies 6 meV per atom below the crystal.", "In its magnetic order, a distortion strains the crystal by up to 0.6% and shifts atoms by up to 0.02 Å, which is averaged out in the structure that is given."]}, "run_times": {"this_property": ["r²SCAN+rVV10 single point with band energies, 5 runs (14 atoms, 108 k-points, spin-polarised): from 40 s (bands at 64 k-points) to 2.3 min (bands at 320 k-points) on 16 vCPUs (AMD EPYC), summing to 8.1 min.", "BoltzTraP2, band interpolation and Boltzmann transport (14 atoms, 10 bands, 584 irreducible k-points): 7 s on 4 vCPUs (AMD EPYC).", "Together these used 2.2 vCPU-hours."]}}